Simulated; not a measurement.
{"formula": "ScAgZn10", "space_group": "Pmmm", "property": "vacancy", "of": {"defect": "Sc vacancy", "charge": 0}, "method": {"name": "r²SCAN supercell, relaxed in a fixed cell", "program": "dft", "known_error": "In 25 pure metals the vacancy's energy was 0.3 eV from the measured one on average and up to 1.1 eV off; no alloy or metallic compound was checked, and of magnetic compounds only two oxides, whose O vacancies were 0.3 and 0.9 eV too high."}, "notes": ["It is in a supercell of 48 atoms that repeats every 9.8 Å.", "In the compound the chemical potential of Sc is at most its element's, and wherever it is lower, the vacancy costs less by as much."], "caution": "Some of these results are doubtful; see the notes after them.", "structure": {"cell": {"a": 4.196, "b": 5.034, "c": 8.875}, "sites": [["Sc", "1a", 0, 0, 0], ["Ag", "1g", 0, 0.5, 0.5], ["Zn", "1d", 0.5, 0, 0.5], ["Zn", "1f", 0.5, 0.5, 0], ["Zn", "2q", 0, 0, 0.3396], ["Zn", "2r", 0, 0.5, 0.1838], ["Zn", "4v", 0.5, 0.2416, 0.2389]], "relaxed_in": "r²SCAN", "starting_structure": "a calculated one from the Alexandria database"}, "values": {"formation_energy_with_its_atom_put_in_its_element_eV": 2.55, "the_same_with_no_atom_moved_eV": 2.72, "element_as": "hcp Sc (space group P6_3/mmc, ferromagnetic in r²SCAN, unlike the real metal; the moments lower that metal by about 40 meV per Sc atom)", "change_of_net_moment_muB": 0.0}, "ground_state": {"method": "r²SCAN", "program": "dft", "energy_above_hull_meV_per_atom": 80, "magnetic_order": "none"}, "notes_on_the_results": {"notes": ["Another defect let the crystal relax to a form that is 35 meV per atom lower, so the crystal is unstable at 0 K, and these numbers are for the undistorted form.", "The energy with no atom moved is rough, since it adds the gain by relaxing as found on the relaxation's coarser k-points.", "Relaxing moves the nearest atoms: 18 Zn by between 0.20 Å inwards and 0.08 Å outwards.", "The final run's finer k-points raised the vacancy's energy by 0.13 eV, which is included. A learned potential (PET-OMat) finds the crystal itself ready to distort, which may be its own error, so DFT started from the undistorted crystal. Other minima weren't looked for, and one may be lower."]}, "run_times": {"this_property": ["The learned potential PET-OMat, relaxations of a supercell with a vacancy (47 atoms, 1 defect position): 41 s on 16 vCPUs (AMD EPYC).", "r²SCAN relaxation in a fixed cell, 2 runs (3×3×3 k-mesh): 16 s (47 atoms, 5 steps) and 34 s (48 atoms, 4 steps) on 16 vCPUs.", "r²SCAN single point, 6 runs: from 20 s (47 atoms, 3×3×3 k-mesh) to 82 s (47 atoms, 6×6×6 k-mesh) on 16 vCPUs, summing to 4.0 min.", "r²SCAN single point (12 atoms, 108 k-points): 9 s on 4 vCPUs (AMD EPYC).", "Together these used 89 vCPU-minutes.", "Its runs, timed or not, include those on the perfect crystal, but not any shared ones behind its element's energy."]}}